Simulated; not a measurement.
{"formula": "Fe2TiO4", "space_group": "Imma", "property": "the elastic constants, and the bulk, shear and Young's moduli", "method": {"name": "small strains, starting from the crystal as relaxed in BLYP", "program": "our DFT code", "run_in": "BLYP", "as_run": ["Our DFT code strained the relaxed crystal, in BLYP."], "by_quantity": ["elastic constant C₁₁, elastic constant C₁₂, elastic constant C₁₃, elastic constant C₃₃, elastic constant C₄₄, elastic constant C₆₆: BLYP; in the model cell's axes, which needn't be the real crystal's"], "in_general": "The cell is strained slightly along each independent direction, its atoms are relaxed, and the elastic constants are read from the stresses, in the ground state's own method and magnetic order. The moduli are Hill's means for a dense polycrystal at 0 K. They say how a perfect crystal gives at first, and nothing of when it yields or breaks. Our DFT code, VASP or ABINIT gives the forces and stresses, and our own scripts fit the constants to them. Outside our DFT code they also relax the atoms, and they correct VASP's stress for its cutoff.", "caveats": ["The ground state's runs didn't search the filling of the open d or f shell, so a state of lower energy, perhaps with a gap, may have been missed.", "The real crystal is a cubic inverse spinel, with Ti and Fe mixed on the octahedral sites. This is an ordered model of it, in Imma, whose a and b axes lie at 45° to the cube's."]}, "notes": ["Our DFT code strained the relaxed crystal, in BLYP."], "values": {"bulk_modulus_in_GPa": 148, "shear_modulus_in_GPa": 46, "Young's_modulus_in_GPa": 125}, "structure": {"cell": {"a": 5.955, "b": 6.076, "c": 8.663}, "sites": [["Fe", "4c", 0.25, 0.25, 0.25], ["Fe", "4e", 0, 0.25, 0.6358], ["Ti", "4a", 0, 0, 0], ["O", "8h", 0, 0.0089, 0.2327], ["O", "8i", 0.2304, 0.25, 0.0024]], "relaxed_in": "BLYP", "starting_structure": "a guess, made by putting its elements into the structure of NiFe2O4 from the Materials Project"}, "notes_on_the_results": {"notes": ["Elastic constants in GPa (atoms relaxed under strains of about 2%, x along a and y in the plane of a and b): C₁₁ = 199, C₁₂ = 101, C₁₃ = 117, C₂₂ = 267, C₂₃ = 121, C₃₃ = 199, C₄₄ = 47.2, C₅₅ = 53.5, C₆₆ = 29.3.", "A polycrystal, by Hill's mean: bulk modulus 148 GPa, shear modulus 45.9 GPa, Young's modulus 125 GPa, Poisson's ratio 0.36."]}, "run_times": {"this_calculation": ["Our DFT code, BLYP relaxation in a fixed cell for the elastic constants, 7 runs (14 atoms, 12×12×12 k-mesh, spin-polarised): from 3.1 min (3 steps) to 20 min (5 steps) on 16 vCPUs, summing to 67 min."]}}